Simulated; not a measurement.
{"formula": "BaNi2Ge", "space_group": "Pmmn", "property": "electron–phonon coupling and superconductivity", "method": {"name": "Harmonic phonons and their coupling to the electrons by linear response in r²SCAN, without spin–orbit coupling, and then the isotropic Eliashberg equations, with an assumed μ* of 0.13, the conventional value (arXiv:cond-mat/9604124), which we take at the phonons' root mean square energy", "program": "dft", "known_error": "In our tests on 39 superconductors it gave 0.3 to 5.5 times the measured transition temperature, and typically 1.3 times, on 20 its λ was typically 1.5 times the value inferred from experiment, and a few metals that hardly superconduct, or don't, got transitions of up to 12 K."}, "notes": ["The mesh of phonons stands for a supercell 12 Å wide. The electrons' smearing of 0.4 eV, with which the phonons were calculated, can hide a weak charge-density wave. For the sums over the Fermi surface, the phonons and their coupling were interpolated onto a much denser mesh.", "A transition temperature of zero means that none was found down to 0.1 K."], "caution": "Some of these results are doubtful; see the notes after them.", "structure": {"origin_choice": 2, "cell": {"a": 4.128, "b": 6.658, "c": 5.968}, "sites": [["Ba", "2a", 0.25, 0.25, 0.1204], ["Ni", "4e", 0.25, 0.0655, 0.5922], ["Ge", "2b", 0.25, 0.75, 0.3979]], "relaxed_in": "r²SCAN", "starting_structure": "a calculated one from the Open Quantum Materials Database"}, "values": {"electron_phonon_coupling_lambda": 0.22, "lambda_by_the_element_that_moves": {"Ba": 0.08, "Ni": 0.09, "Ge": 0.06}, "three_lowest_branches_share_of_lambda_percent": 20, "most_strongly_coupled_share_of_the_zone_that_gives_half_of_lambda_percent": 38, "superconducting_temperature_K": 0.0, "superconducting_temperature_at_other_mu_star_K": {"0.10": 0, "0.16": 0}, "superconducting_temperature_anisotropic_K": 0.0, "sommerfeld_coefficient_with_phonon_enhancement_mJ_per_K2_per_mol_of_formula_units": 4.8, "states_of_both_spins_at_fermi_level_per_eV_per_atom": 0.42, "plasma_energy_eV": 3.5, "root_mean_square_fermi_speed_1e6_m_per_s": 0.48, "coupling_weighted_logarithmic_mean_phonon_energy_meV": 12, "coupling_weighted_root_mean_square_phonon_energy_meV": 16, "lambda_times_mean_square_phonon_energy_meV2": 53, "phonon_energy_below_which_half_of_lambda_lies_meV": 13, "highest_phonon_energy_meV": 36}, "ground_state": {"method": "r²SCAN", "program": "dft", "energy_above_hull_meV_per_atom": 19, "magnetic_order": "none"}, "notes_on_the_results": {"notes": ["The density of states is averaged over much less than 0.1 eV, and a mean over that range differs from it.", "With an eighth of the points on the mesh for the Fermi surface, λ comes out within 1%. The full mesh's density of states is within 3% of the converged one. The phonons' own mesh wasn't refined. At q = (0, 0.5, 0), q = (0, 0.5, 0.5), q = (0.5, 0, 0), q = (0.5, 0, 0.5), q = (0.5, 0.5, 0) and q = (0.5, 0.5, 0.5) in the reciprocal axes of the cell that is given, where a distortion would double the primitive cell, the phonons are merely interpolated, so an instability there could be missed."]}, "run_times": {"this_property": ["r²SCAN single point, 2 runs (8 atoms): 6 s (60 k-points) and 22 s (540 k-points) on 4 vCPUs (AMD EPYC).", "r²SCAN relaxation (8 atoms, 240 k-points, 3 steps): 7 s on 16 vCPUs (AMD EPYC).", "r²SCAN DFPT electron–phonon coupling with its ground state, Boltzmann resistivity and Eliashberg equations (8 atoms, 324 k-points, 12-point q-mesh, 6,144-point fine k- and q-mesh): 21 min on 60 vCPUs (Intel Xeon).", "Together these used 21 vCPU-hours."]}}